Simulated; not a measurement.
{"formula": "C10H22N4O10", "space_group": "C2", "property": "refractive index and optical absorption", "method": {"name": "r²SCAN+rVV10 by independent particles, moved to HSE06's gap, without excitons, local fields, phonons or spin–orbit coupling", "program": "dft", "known_error": "In our tests on three crystals of molecules or rare-gas atoms the refractive index was 6 to 9% too high, partly because their relaxed cells are denser than the measured ones."}, "notes": ["Local fields, which are strong in a molecule or a molecular ion, would lower the index most along its bonds, and can halve the birefringence, though they hardly changed a carbonate's.", "The onsets rest on HSE06's gap, which is too narrow in such crystals, and leave out excitons, which lower a real edge and so take back much of that error, or reverse it. In our two tests, that gap lay 0.3 and 0.4 eV above the measured edge of absorption.", "Coordinates of k are in the reciprocal axes of the conventional cell.", "The remaining notes are on the crystal's structure and ground state.", "In a crystal of molecules, the gap in r²SCAN+rVV10 was typically 35 to 45% narrower than by G₀W₀ in our tests."], "structure": {"cell": {"a": 11.49, "b": 6.607, "c": 10.464, "beta": 101.44}, "sites": [["C", "4c", 0.008, 0.0008, 0.136], ["C", "4c", 0.0268, 0.0039, 0.2834], ["C", "4c", 0.1035, 1, 0.9481], ["C", "4c", 0.1095, 1.0006, 0.0824], ["C", "4c", 0.2171, 0.9916, 0.8978], ["H", "4c", 0.0174, 0.3788, 0.2351], ["H", "4c", 0.0287, 0.6345, 0.2376], ["H", "4c", 0.0689, 0.5177, 0.8828], ["H", "4c", 0.0785, 0.5018, 0.1213], ["H", "4c", 0.0746, 0.7046, 0.5969], ["H", "4c", 0.1202, 0.1909, 0.4942], ["H", "4c", 0.1795, 0.3777, 0.5957], ["H", "4c", 0.197, 0.1357, 0.6467], ["H", "4c", 0.1922, 0.7418, 0.6854], ["H", "4c", 0.1968, 0.9992, 0.1452], ["H", "4c", 0.2323, 0.7226, 0.4701], ["O", "4c", 0.0252, 0.1741, 0.3374], ["O", "4c", 0.0528, 0.8399, 0.3436], ["O", "4c", 0.1546, 0.6489, 0.6161], ["O", "4c", 0.1868, 0.5126, 0.0225], ["O", "4c", 0.2097, 0.9624, 0.7767], ["N", "4c", 0.0132, 0.5081, 0.1774], ["N", "4c", 0.1916, 0.231, 0.5673]], "relaxed_in": "r²SCAN+rVV10", "starting_structure": "a measured one from the Crystallography Open Database"}, "values": {"refractive_index_at_long_wavelengths": 1.65, "electronic_permittivity": 2.72, "refractive_index_at_589_nm": 1.68, "refractive_index_at_589_nm_by_polarisation": {"along b": 1.56, "nearly perpendicular to the bc plane": 1.71, "at 5° from c": 1.76}, "birefringence_at_long_wavelengths": 0.176, "birefringence_at_589_nm": 0.2, "abbe_number": 28, "onset_of_direct_absorption_at_1_per_μm_eV": 4.5, "onset_above_band_gap_eV": 0.06, "onset_of_direct_absorption_at_10_per_μm_eV": 4.51, "direct_absorption_at_589_nm_per_μm": 0, "efficiency_of_an_ideal_solar_cell_0.5_μm_thick_by_direct_absorption_percent": 0.0}, "ground_state": {"method": "r²SCAN+rVV10", "program": "dft", "energy_above_hull_meV_per_atom": 71, "magnetic_order": "none"}, "notes_on_the_results": {"notes": ["Every transition is moved up by 0.98 eV, which makes the least direct gap 4.50 eV, as in HSE06. The band gap in HSE06 is 4.44 eV, and without phonons nothing is absorbed between the two.", "The transition across r²SCAN+rVV10's least direct gap, at a point near k = (0, 0.35, 0), is weak: its Kane energy 2|p|²/m is 0.49 eV, as a mean over polarisations. The first transition at that point whose mean Kane energy is 1 eV or more lies 1.17 eV higher. But absorption is strong just above that gap, so the transition across the least direct gap doesn't describe the edge.", "Some polarisation reaches 1 per μm at 4.50 eV, and at 4.84 eV all of them do, a spread of 0.34 eV. The first polarisation lies at 47° from a and the last along b, 90° apart.", "Up to 12 eV, the mean ε₂, smoothed by 0.1 eV, has 6 peaks, of which the lowest in energy and the most prominent are 1.5 at 4.6 eV, 3.3 at 5.8 eV, 2.9 at 7.9 eV and 1.4 at 10.6 eV."]}, "run_times": {"this_property": ["HSE06 single point with band energies (46 atoms, 18 k-points, bands at 6 k-points): 36 s on 16 vCPUs (AMD EPYC).", "r²SCAN+rVV10 single point with independent-particle optics (46 atoms, 50 k-points, 173 bands, k·p interpolation between the k-points): 36 s on 16 vCPUs (AMD EPYC).", "r²SCAN+rVV10 single point with independent-particle optics (46 atoms, 50 k-points, 1 k-point for the optics, 67 empty bands): 36 s on 16 vCPUs (AMD EPYC).", "Together these used 29 vCPU-minutes."]}}